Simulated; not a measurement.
{"material": "amorphous Al₁O₁.₂₉N₀.₁₄ on Si₃Ge", "family": "amorphous insulators on silicon, germanium and other cubic channels", "design": {"channel": "Si3Ge", "host": "Al", "guest": "Al", "share": 0.1, "nitrogen": 0.1}, "what": "one periodic stack of amorphous Al₁O₁.₂₉N₀.₁₄ and Si₃Ge(001), with two interfaces", "formula": "Al58Ge24N10O88Si64", "method": "A stack is periodic, with two abrupt interfaces on Si₃Ge(001), and has no native oxide, interlayer, hydrogen or fixed charge. The insulator has just enough extra anions to take the electrons of the faces' cut bonds. The channel is an unstrained, ordered cell of eight atoms, and not a random alloy. The insulator was melted and quenched between the faces by the learned potential PET-MAD, with every mass set to 25 u, under restraints that keep the channel whole, its back bonds free of anions, the anions apart and the film unpolarised. Then r²SCAN relaxed it for up to about eight steps at one k-point, with the channel's inner planes held, and lined up the two sides by the potentials at their atoms. The insulator's edges are medians over 6 cells of the glass alone, which PET-MAD quenched and r²SCAN relaxed. They are from PBE0 with 1/ε∞ of exact exchange, in one snapshot of PET-MAD's zero-point and 300 K vibrations. The channel's edges are HSE06's at r²SCAN's lattice, with the valence edge raised as spin–orbit coupling raises r²SCAN's. The code is our DFT code, but for the channel's lattice and spin–orbit shift and the glass's ε∞, which are VASP's.", "check_against_measurements": {"summary": "This method failed its check, against internal photoemission from one group on 12 channels and photoemission from seven groups on silicon. Between channels, a change in the insulator's conduction edge over the channel's valence edge was 0.68 eV off (root mean square), where 0.5 was allowed and predicting no change gives 0.70. A change of insulator was 0.69 eV off for electrons, against 0.64, and 0.87 for holes, against 0.92. Without silica, both were about twice as far off as predicting no change. Against internal photoemission, the conduction edges of insulators other than silica lay 0.5 eV too low on silicon, on average, and 0.5 eV too high on germanium. Barriers for holes were 0.7 eV too high on average, and Al₂O₃'s and HfO₂'s on silicon 0.9 to 2.3 eV too high. Nine of the alloy channels weren't compared, SiGe among them. The channel's gap, which the barrier for electrons subtracts, is unchecked, as are the density, the permittivity and the bonds.", "properties": {}}, "caveats": ["The potential feels no long-range field, and it sets where the ions near the interface end up, and so the interface's dipole. Melting eight pairs again in r²SCAN moved their mean barriers by up to 0.7 eV, and the standard errors leave that out.", "A stack has a gap if r²SCAN gives it over 0.3 eV at its one k-point. The others are averaged in, and the mean is unsound if they are the majority.", "By our own rule, a cell is partly crystallised if its cations' strongest Bragg peak is over half a perfect crystal's. Glassy ones have 0.15 to 0.4 of it, and some lie between.", "The hybrid's gaps of these glasses can miss those of real films by about 2 eV either way. Silica's is 9.9 eV against a measured 8.9 (Afanas'ev and Stesmans, 2000)."], "against_photoemission": "This very pair wasn't compared. In the check's Al₂O₃ on Si, the insulator's conduction edge over the channel's valence edge is 1.37 eV below the median of 4 series of measurements (whose values span 0.6 eV), and the barrier for holes is 1.87 eV above the median of 6 series of measurements (whose values span 1.0 eV). Nitrogen moves the valence edge, and this design may miss by another amount.", "this_stack": {"electron_barrier_ev": null, "hole_barrier_ev": null, "r2scan_gap_at_one_k_point_ev": 0.444}, "mean_of_all_stacks": {"electron_barrier_ev": null, "hole_barrier_ev": null, "percent_with_a_gap": 80.0}, "partly_crystallised": false, "strongest_bragg_peak_of_the_cations": 0.181, "mean_atom_of_the_channel_faces": {"bonds_to_insulator_anions": 1.938, "bonds_to_insulator_cations": 0.0, "bonds_along_the_face": 0.0, "share_with_under_four_bonds": 0.125}, "largest_force_left_ev_angstrom": 0.117, "quench_ps": 13.8, "structure_from_learned_potential": {"lattice_angstrom": [[10.99, 0.0, 0.0], [0.0, 10.99, 0.0], [0.0, 0.0, 31.447]], "sites_fractional": [["Si", 0.0424, 0.0387, 0.4383], ["Si", 0.2453, 0.2415, 0.4429], ["Si", 0.9851, 0.495, 0.4438], ["Si", 0.2914, 0.7849, 0.4384], ["Si", 0.4967, 0.9864, 0.4374], ["Si", 0.7898, 0.2806, 0.4466], ["Si", 0.5345, 0.5321, 0.4388], ["Si", 0.7445, 0.7279, 0.4363], ["Ge", 0.1274, 0.3803, 0.3999], ["Si", 0.3869, 0.1348, 0.3971], ["Ge", 0.1346, 0.8807, 0.3962], ["Si", 0.3904, 0.6366, 0.3952], ["Ge", 0.634, 0.3733, 0.3993], ["Si", 0.8913, 0.1413, 0.3977], ["Ge", 0.6331, 0.8729, 0.3943], ["Si", 0.8861, 0.6257, 0.3937], ["Si", 0.0066, 0.2591, 0.3505], ["Ge", 0.258, 0.0092, 0.3506], ["Si", 0.0061, 0.7551, 0.351], ["Ge", 0.2554, 0.5063, 0.353], ["Si", 0.5067, 0.2547, 0.3517], ["Ge", 0.7593, 0.0092, 0.3526], ["Si", 0.5061, 0.7548, 0.3485], ["Ge", 0.7555, 0.5003, 0.3507], ["Si", 0.1236, 0.1264, 0.3058], ["Si", 0.3764, 0.3736, 0.3058], ["Si", 0.1236, 0.6264, 0.3058], ["Si", 0.3764, 0.8736, 0.3058], ["Si", 0.6236, 0.1264, 0.3058], ["Si", 0.8764, 0.3736, 0.3058], ["Si", 0.6236, 0.6264, 0.3058], ["Si", 0.8764, 0.8736, 0.3058], ["Si", 0.9986, 0.0014, 0.2631], ["Si", 0.2514, 0.2486, 0.2631], ["Si", 0.9986, 0.5014, 0.2631], ["Si", 0.2514, 0.7486, 0.2631], ["Si", 0.4986, 0.0014, 0.2631], ["Si", 0.7514, 0.2486, 0.2631], ["Si", 0.4986, 0.5014, 0.2631], ["Si", 0.7514, 0.7486, 0.2631], ["Ge", 0.1236, 0.3736, 0.2194], ["Si", 0.3764, 0.1264, 0.2194], ["Ge", 0.1236, 0.8736, 0.2194], ["Si", 0.3764, 0.6264, 0.2194], ["Ge", 0.6236, 0.3736, 0.2194], ["Si", 0.8764, 0.1264, 0.2194], ["Ge", 0.6236, 0.8736, 0.2194], ["Si", 0.8764, 0.6264, 0.2194], ["Si", 0.9986, 0.2486, 0.1747], ["Ge", 0.2514, 0.0014, 0.1747], ["Si", 0.9986, 0.7486, 0.1747], ["Ge", 0.2514, 0.5014, 0.1747], ["Si", 0.4986, 0.2486, 0.1747], ["Ge", 0.7514, 0.0014, 0.1747], ["Si", 0.4986, 0.7486, 0.1747], ["Ge", 0.7514, 0.5014, 0.1747], ["Si", 0.1236, 0.1264, 0.1311], ["Si", 0.3764, 0.3736, 0.1311], ["Si", 0.1236, 0.6264, 0.1311], ["Si", 0.3764, 0.8736, 0.1311], ["Si", 0.6236, 0.1264, 0.1311], ["Si", 0.8764, 0.3736, 0.1311], ["Si", 0.6236, 0.6264, 0.1311], ["Si", 0.8764, 0.8736, 0.1311], ["Si", 0.9986, 0.0004, 0.0901], ["Si", 0.2503, 0.247, 0.0903], ["Si", 0.9949, 0.5001, 0.0854], ["Si", 0.2543, 0.7395, 0.0881], ["Si", 0.4997, 0.9986, 0.0908], ["Si", 0.7533, 0.2544, 0.0866], ["Si", 0.5012, 0.5016, 0.0835], ["Si", 0.7511, 0.7457, 0.0873], ["Ge", 0.1109, 0.351, 0.0456], ["Si", 0.3789, 0.1235, 0.0494], ["Ge", 0.1168, 0.8615, 0.0504], ["Si", 0.3685, 0.6234, 0.0374], ["Ge", 0.6254, 0.367, 0.0368], ["Si", 0.8878, 0.1318, 0.0457], ["Ge", 0.6031, 0.8571, 0.0461], ["Si", 0.8766, 0.6326, 0.0391], ["Si", 0.0414, 0.1927, 0.9937], ["Ge", 0.2497, 0.9899, 0.0119], ["Si", 0.9817, 0.7857, 0.9984], ["Ge", 0.2572, 0.4491, 0.0012], ["Si", 0.4806, 0.2358, 0.9976], ["Ge", 0.7191, 0.0233, 0.0194], ["Si", 0.4568, 0.779, 0.9927], ["Ge", 0.7436, 0.5148, 0.9929], ["O", 0.3995, 0.4393, 0.9175], ["Al", 0.5519, 0.1995, 0.5949], ["O", 0.7921, 0.5869, 0.7132], ["O", 0.1505, 0.0353, 0.7531], ["Al", 0.1887, 0.6616, 0.6864], ["Al", 0.4655, 0.0191, 0.7942], ["O", 0.1921, 0.2264, 0.568], ["O", 0.4049, 0.9402, 0.6537], ["O", 0.7989, 0.9098, 0.8399], ["Al", 0.1598, 0.3544, 0.5355], ["O", 0.0023, 0.7418, 0.8655], ["Al", 0.3616, 0.4972, 0.7511], ["O", 0.673, 0.513, 0.5593], ["O", 0.6156, 0.0682, 0.5664], ["O", 0.2235, 0.4284, 0.8691], ["Al", 0.5442, 0.4535, 0.5913], ["N", 0.7359, 0.5507, 0.9382], ["Al", 0.4034, 0.1105, 0.8858], ["Al", 0.6806, 0.0812, 0.5137], ["Al", 0.9238, 0.5109, 0.6939], ["O", 0.5747, 0.0447, 0.476], ["Al", 0.1332, 0.0466, 0.9203], ["N", 0.9709, 0.0163, 0.9017], ["O", 0.593, 0.9438, 0.8138], ["Al", 0.956, 0.2779, 0.6957], ["O", 0.0043, 0.4515, 0.817], ["Al", 0.3306, 0.549, 0.8833], ["N", 0.7639, 0.231, 0.5015], ["O", 0.5016, 0.1737, 0.7875], ["O", 0.8661, 0.2944, 0.8698], ["Al", 0.8482, 0.9517, 0.9367], ["Al", 0.7023, 0.3659, 0.5365], ["Al", 0.5035, 0.927, 0.6958], ["O", 0.6421, 0.6289, 0.4533], ["O", 0.6037, 0.4578, 0.8654], ["O", 0.8189, 0.7813, 0.4761], ["Al", 0.7534, 0.4321, 0.8888], ["Al", 0.5939, 0.3015, 0.7743], ["N", 0.113, 0.2776, 0.7083], ["O", 0.6825, 0.7821, 0.7559], ["O", 0.7338, 0.8535, 0.9184], ["O", 0.8988, 0.3951, 0.7326], ["O", 0.8687, 0.4062, 0.4573], ["O", 0.7751, 0.0948, 0.9333], ["Al", 0.9926, 0.0251, 0.7745], ["Al", 0.2641, 0.3313, 0.9119], ["O", 0.6637, 0.2986, 0.9164], ["O", 0.7943, 0.9772, 0.6279], ["O", 0.0326, 0.8202, 0.6214], ["Al", 0.901, 0.3165, 0.8129], ["O", 0.1923, 0.1212, 0.6373], ["Al", 0.935, 0.6096, 0.8288], ["O", 0.8437, 0.3572, 0.5671], ["O", 0.2974, 0.637, 0.6413], ["O", 0.3576, 0.8867, 0.9824], ["O", 0.2645, 0.8264, 0.8001], ["O", 0.285, 0.3044, 0.4901], ["N", 0.2269, 0.2788, 0.7981], ["Al", 0.2259, 0.3814, 0.6919], ["Al", 0.1648, 0.4219, 0.8171], ["O", 0.978, 0.0036, 0.4826], ["Al", 0.4106, 0.378, 0.5167], ["O", 0.8518, 0.6089, 0.6134], ["Al", 0.8961, 0.1774, 0.9077], ["Al", 0.9138, 0.2393, 0.5348], ["O", 0.9184, 0.6858, 0.7811], ["Al", 0.1194, 0.8172, 0.5773], ["O", 0.8811, 0.8937, 0.9874], ["O", 0.3028, 0.4454, 0.5539], ["O", 0.5078, 0.5448, 0.6992], ["O", 0.9822, 0.1885, 0.7862], ["Al", 0.5113, 0.3864, 0.6885], ["O", 0.1567, 0.1254, 0.4528], ["O", 0.0589, 0.9587, 0.8213], ["Al", 0.2749, 0.2513, 0.6152], ["O", 0.3856, 0.3511, 0.0032], ["O", 0.4237, 0.6556, 0.7609], ["Al", 0.1386, 0.2053, 0.7584], ["Al", 0.3836, 0.2765, 0.8093], ["Al", 0.7487, 0.4541, 0.7481], ["O", 0.6441, 0.5602, 0.7778], ["Al", 0.6228, 0.1439, 0.9327], ["O", 0.1856, 0.672, 0.565], ["O", 0.3912, 0.8895, 0.4534], ["O", 0.4359, 0.2567, 0.8634], ["O", 0.2079, 0.7987, 0.7104], ["Al", 0.9304, 0.4588, 0.6002], ["O", 0.7457, 0.3395, 0.7933], ["O", 0.9782, 0.2404, 0.9503], ["O", 0.8499, 0.8077, 0.6854], ["O", 0.2482, 0.3966, 0.6357], ["O", 0.5382, 0.729, 0.9544], ["O", 0.548, 0.6008, 0.6157], ["O", 0.9295, 0.3973, 0.6529], ["Al", 0.1184, 0.6749, 0.5115], ["Al", 0.8342, 0.739, 0.7381], ["N", 0.8589, 0.9512, 0.7518], ["O", 0.2466, 0.5451, 0.7947], ["N", 0.1392, 0.0769, 0.9786], ["O", 0.6409, 0.0247, 0.6987], ["Al", 0.931, 0.729, 0.6455], ["O", 0.6252, 0.7293, 0.866], ["O", 0.4111, 0.9566, 0.7449], ["O", 0.8095, 0.5499, 0.8546], ["Al", 0.7344, 0.9079, 0.787], ["O", 0.9513, 0.1409, 0.5824], ["Al", 0.6983, 0.642, 0.5917], ["O", 0.0518, 0.7536, 0.9551], ["Al", 0.9029, 0.8824, 0.5053], ["O", 0.0796, 0.4615, 0.5786], ["Al", 0.6668, 0.7014, 0.9212], ["O", 0.6798, 0.7899, 0.5822], ["O", 0.7915, 0.9705, 0.5328], ["O", 0.5099, 0.3574, 0.6338], ["O", 0.4021, 0.1525, 0.6078], ["O", 0.3722, 0.3542, 0.7137], ["O", 0.1998, 0.9602, 0.5809], ["N", 0.5409, 0.322, 0.5519], ["O", 0.249, 0.1602, 0.9037], ["O", 0.2349, 0.7274, 0.4807], ["O", 0.0363, 0.2943, 0.5094], ["O", 0.5525, 0.033, 0.8949], ["Al", 0.5721, 0.6665, 0.738], ["Al", 0.5978, 0.5901, 0.8339], ["Al", 0.6926, 0.1854, 0.6876], ["Al", 0.6489, 0.8985, 0.8682], ["O", 0.3532, 0.0267, 0.8373], ["O", 0.6863, 0.2025, 0.6295], ["Al", 0.8123, 0.9715, 0.6927], ["O", 0.2317, 0.5303, 0.7142], ["O", 0.0445, 0.5543, 0.4869], ["O", 0.4289, 0.6164, 0.8445], ["Al", 0.3314, 0.6782, 0.8048], ["Al", 0.7127, 0.9388, 0.5817], ["Al", 0.1223, 0.7557, 0.9055], ["Al", 0.5221, 0.3561, 0.8979], ["Al", 0.9517, 0.8987, 0.8571], ["O", 0.4662, 0.2092, 0.9435], ["O", 0.2448, 0.6674, 0.8991], ["Al", 0.3123, 0.018, 0.6215], ["O", 0.4653, 0.4011, 0.7869], ["O", 0.5284, 0.7664, 0.6913], ["O", 0.1895, 0.9097, 0.8933], ["Al", 0.2255, 0.5339, 0.5961], ["N", 0.6401, 0.321, 0.7181], ["O", 0.0241, 0.8007, 0.5305], ["O", 0.6093, 0.1159, 0.9902], ["Al", 0.11, 0.1003, 0.5882], ["Al", 0.4571, 0.6525, 0.6586], ["O", 0.028, 0.624, 0.6762], ["Al", 0.2153, 0.9357, 0.8378], ["O", 0.1866, 0.397, 0.9543], ["Al", 0.2516, 0.9048, 0.7459], ["Al", 0.8366, 0.1308, 0.6248], ["N", 0.8599, 0.1455, 0.6834], ["O", 0.4794, 0.4764, 0.4822]]}, "structure_after_r2scan": {"lattice_angstrom": [[10.99, 0.0, 0.0], [0.0, 10.99, 0.0], [0.0, 0.0, 31.447]], "sites_fractional": [["Si", 0.0326, 0.0385, 0.4361], ["Si", 0.2364, 0.239, 0.4404], ["Si", 0.9794, 0.494, 0.441], ["Si", 0.2838, 0.7835, 0.4365], ["Si", 0.4871, 0.9859, 0.435], ["Si", 0.7816, 0.2821, 0.4439], ["Si", 0.5255, 0.5317, 0.4364], ["Si", 0.7361, 0.7267, 0.4342], ["Ge", 0.1225, 0.3798, 0.3984], ["Si", 0.3808, 0.135, 0.396], ["Ge", 0.1272, 0.8796, 0.3956], ["Si", 0.3838, 0.637, 0.3939], ["Ge", 0.626, 0.373, 0.398], ["Si", 0.8846, 0.142, 0.3963], ["Ge", 0.6267, 0.8737, 0.3934], ["Si", 0.8814, 0.6276, 0.3928], ["Si", 0.0039, 0.2573, 0.3495], ["Ge", 0.2545, 0.007, 0.3501], ["Si", 0.0035, 0.7535, 0.3499], ["Ge", 0.2532, 0.5049, 0.3519], ["Si", 0.5028, 0.2522, 0.3505], ["Ge", 0.7567, 0.0076, 0.3516], ["Si", 0.5034, 0.7529, 0.3477], ["Ge", 0.7533, 0.4993, 0.35], ["Si", 0.1236, 0.1264, 0.3058], ["Si", 0.3764, 0.3736, 0.3058], ["Si", 0.1236, 0.6264, 0.3058], ["Si", 0.3764, 0.8736, 0.3058], ["Si", 0.6236, 0.1264, 0.3058], ["Si", 0.8764, 0.3736, 0.3058], ["Si", 0.6236, 0.6264, 0.3058], ["Si", 0.8764, 0.8736, 0.3058], ["Si", 0.9986, 0.0014, 0.2631], ["Si", 0.2514, 0.2486, 0.2631], ["Si", 0.9986, 0.5014, 0.2631], ["Si", 0.2514, 0.7486, 0.2631], ["Si", 0.4986, 0.0014, 0.2631], ["Si", 0.7514, 0.2486, 0.2631], ["Si", 0.4986, 0.5014, 0.2631], ["Si", 0.7514, 0.7486, 0.2631], ["Ge", 0.1236, 0.3736, 0.2194], ["Si", 0.3764, 0.1264, 0.2194], ["Ge", 0.1236, 0.8736, 0.2194], ["Si", 0.3764, 0.6264, 0.2194], ["Ge", 0.6236, 0.3736, 0.2194], ["Si", 0.8764, 0.1264, 0.2194], ["Ge", 0.6236, 0.8736, 0.2194], ["Si", 0.8764, 0.6264, 0.2194], ["Si", 0.9986, 0.2486, 0.1747], ["Ge", 0.2514, 0.0014, 0.1747], ["Si", 0.9986, 0.7486, 0.1747], ["Ge", 0.2514, 0.5014, 0.1747], ["Si", 0.4986, 0.2486, 0.1747], ["Ge", 0.7514, 0.0014, 0.1747], ["Si", 0.4986, 0.7486, 0.1747], ["Ge", 0.7514, 0.5014, 0.1747], ["Si", 0.1236, 0.1264, 0.1311], ["Si", 0.3764, 0.3736, 0.1311], ["Si", 0.1236, 0.6264, 0.1311], ["Si", 0.3764, 0.8736, 0.1311], ["Si", 0.6236, 0.1264, 0.1311], ["Si", 0.8764, 0.3736, 0.1311], ["Si", 0.6236, 0.6264, 0.1311], ["Si", 0.8764, 0.8736, 0.1311], ["Si", 0.9982, 0.9989, 0.0895], ["Si", 0.249, 0.2471, 0.09], ["Si", 0.9947, 0.4976, 0.0851], ["Si", 0.2524, 0.7407, 0.0881], ["Si", 0.499, 0.9998, 0.0896], ["Si", 0.7535, 0.2538, 0.0863], ["Si", 0.5002, 0.5025, 0.083], ["Si", 0.7507, 0.7454, 0.0864], ["Ge", 0.1063, 0.3453, 0.0443], ["Si", 0.3745, 0.1233, 0.048], ["Ge", 0.1148, 0.859, 0.0487], ["Si", 0.3635, 0.6227, 0.0374], ["Ge", 0.6227, 0.3642, 0.0368], ["Si", 0.8832, 0.1272, 0.0444], ["Ge", 0.5997, 0.852, 0.0445], ["Si", 0.8761, 0.6289, 0.0379], ["Si", 0.0335, 0.1882, 0.9922], ["Ge", 0.2462, 0.9889, 0.0107], ["Si", 0.9848, 0.7761, 0.9959], ["Ge", 0.2524, 0.4468, 0.0014], ["Si", 0.4756, 0.2398, 0.9973], ["Ge", 0.7056, 0.0252, 0.0209], ["Si", 0.4495, 0.7769, 0.9924], ["Ge", 0.74, 0.5113, 0.9915], ["O", 0.3879, 0.437, 0.9139], ["Al", 0.5363, 0.2038, 0.5931], ["O", 0.7786, 0.5844, 0.7102], ["O", 0.134, 0.0313, 0.7507], ["Al", 0.1735, 0.659, 0.685], ["Al", 0.4517, 0.0141, 0.7922], ["O", 0.1737, 0.2292, 0.5654], ["O", 0.3892, 0.9436, 0.6512], ["O", 0.7844, 0.9074, 0.838], ["Al", 0.1424, 0.3581, 0.5331], ["O", 0.982, 0.7367, 0.8637], ["Al", 0.3375, 0.4893, 0.7522], ["O", 0.6561, 0.5163, 0.5557], ["O", 0.6033, 0.0735, 0.5641], ["O", 0.2109, 0.4153, 0.8676], ["Al", 0.5282, 0.4575, 0.5883], ["N", 0.727, 0.5464, 0.9362], ["Al", 0.3906, 0.1018, 0.8835], ["Al", 0.6678, 0.0847, 0.5113], ["Al", 0.9108, 0.5101, 0.6914], ["O", 0.563, 0.0455, 0.4739], ["Al", 0.1221, 0.0393, 0.9193], ["N", 0.9598, 0.0113, 0.9], ["O", 0.5774, 0.9372, 0.8123], ["Al", 0.9413, 0.2762, 0.6934], ["O", 0.9868, 0.4473, 0.8157], ["Al", 0.3206, 0.5395, 0.8774], ["N", 0.7501, 0.2351, 0.4986], ["O", 0.4876, 0.1687, 0.7853], ["O", 0.8538, 0.2875, 0.8678], ["Al", 0.8387, 0.9462, 0.9363], ["Al", 0.6857, 0.3689, 0.5336], ["Al", 0.4861, 0.9284, 0.6937], ["O", 0.6346, 0.6263, 0.4506], ["O", 0.5904, 0.4452, 0.8633], ["O", 0.8071, 0.7811, 0.4745], ["Al", 0.7384, 0.4259, 0.8878], ["Al", 0.5782, 0.2994, 0.7726], ["N", 0.0989, 0.2731, 0.7053], ["O", 0.6651, 0.778, 0.7537], ["O", 0.7242, 0.8491, 0.9171], ["O", 0.8845, 0.3937, 0.7297], ["O", 0.8604, 0.4078, 0.4533], ["O", 0.7638, 0.0882, 0.9319], ["Al", 0.9763, 0.0208, 0.7726], ["Al", 0.2551, 0.3254, 0.9118], ["O", 0.6549, 0.2925, 0.915], ["O", 0.7779, 0.9784, 0.6257], ["O", 0.0095, 0.823, 0.6169], ["Al", 0.8852, 0.3112, 0.8113], ["O", 0.1757, 0.1235, 0.6345], ["Al", 0.9158, 0.6064, 0.8265], ["O", 0.8266, 0.3604, 0.5648], ["O", 0.2824, 0.6345, 0.6402], ["O", 0.3529, 0.886, 0.9803], ["O", 0.2513, 0.8225, 0.7973], ["O", 0.2737, 0.3035, 0.4872], ["N", 0.2134, 0.2782, 0.7939], ["Al", 0.2094, 0.3814, 0.6897], ["Al", 0.1471, 0.416, 0.8165], ["O", 0.9653, 0.0034, 0.4798], ["Al", 0.3962, 0.3799, 0.5142], ["O", 0.8342, 0.6092, 0.6104], ["Al", 0.8842, 0.1715, 0.9067], ["Al", 0.8979, 0.2436, 0.5328], ["O", 0.9002, 0.6819, 0.7787], ["Al", 0.1036, 0.819, 0.5746], ["O", 0.8852, 0.8821, 0.9841], ["O", 0.2859, 0.4474, 0.5509], ["O", 0.5053, 0.5487, 0.6943], ["O", 0.9672, 0.1851, 0.7837], ["Al", 0.4981, 0.3912, 0.6859], ["O", 0.1485, 0.123, 0.4506], ["O", 0.0438, 0.952, 0.8191], ["Al", 0.2576, 0.2533, 0.6124], ["O", 0.3903, 0.3632, 0.9994], ["O", 0.4023, 0.6466, 0.7581], ["Al", 0.1229, 0.2013, 0.7557], ["Al", 0.3688, 0.2699, 0.8084], ["Al", 0.7337, 0.4508, 0.7452], ["O", 0.6297, 0.5547, 0.7751], ["Al", 0.612, 0.1388, 0.9321], ["O", 0.1727, 0.6743, 0.5634], ["O", 0.3826, 0.8887, 0.4513], ["O", 0.4233, 0.2484, 0.862], ["O", 0.1925, 0.7978, 0.7074], ["Al", 0.914, 0.4608, 0.598], ["O", 0.7323, 0.3336, 0.7904], ["O", 0.9703, 0.2341, 0.9483], ["O", 0.8321, 0.8066, 0.683], ["O", 0.2305, 0.3976, 0.6332], ["O", 0.5274, 0.726, 0.9531], ["O", 0.5302, 0.6063, 0.6115], ["O", 0.9162, 0.3975, 0.6502], ["Al", 0.1092, 0.6746, 0.5092], ["Al", 0.8159, 0.735, 0.7354], ["N", 0.8413, 0.9493, 0.7496], ["O", 0.2303, 0.5402, 0.7954], ["N", 0.1323, 0.0729, 0.977], ["O", 0.6237, 0.0246, 0.6965], ["Al", 0.9133, 0.7297, 0.6427], ["O", 0.6148, 0.7242, 0.8653], ["O", 0.3944, 0.9564, 0.7427], ["O", 0.7851, 0.5451, 0.8499], ["Al", 0.7189, 0.9026, 0.7853], ["O", 0.9344, 0.1441, 0.5806], ["Al", 0.6813, 0.6448, 0.5882], ["O", 0.0579, 0.7391, 0.9529], ["Al", 0.8901, 0.8836, 0.5033], ["O", 0.0627, 0.4644, 0.5761], ["Al", 0.6565, 0.6975, 0.9206], ["O", 0.6667, 0.7928, 0.5785], ["O", 0.7788, 0.9738, 0.5303], ["O", 0.4961, 0.3619, 0.6311], ["O", 0.3857, 0.1555, 0.6053], ["O", 0.358, 0.3611, 0.7106], ["O", 0.1831, 0.9627, 0.5786], ["N", 0.5256, 0.3244, 0.5494], ["O", 0.2391, 0.1525, 0.9024], ["O", 0.2275, 0.7238, 0.4785], ["O", 0.0209, 0.2952, 0.5067], ["O", 0.5393, 0.0282, 0.8939], ["Al", 0.5523, 0.6626, 0.7363], ["Al", 0.5977, 0.581, 0.8332], ["Al", 0.676, 0.1851, 0.6861], ["Al", 0.6367, 0.8925, 0.8673], ["O", 0.3379, 0.022, 0.8346], ["O", 0.6694, 0.2038, 0.628], ["Al", 0.7952, 0.9707, 0.6908], ["O", 0.2084, 0.5275, 0.7139], ["O", 0.0397, 0.5508, 0.4845], ["O", 0.4255, 0.6072, 0.8407], ["Al", 0.3178, 0.6734, 0.8051], ["Al", 0.6984, 0.942, 0.5791], ["Al", 0.1106, 0.7466, 0.9008], ["Al", 0.5098, 0.3469, 0.8977], ["Al", 0.9364, 0.8951, 0.8557], ["O", 0.459, 0.2129, 0.9428], ["O", 0.2266, 0.6635, 0.8802], ["Al", 0.2956, 0.0208, 0.6192], ["O", 0.4477, 0.3944, 0.7853], ["O", 0.5085, 0.7687, 0.69], ["O", 0.1763, 0.9023, 0.8908], ["Al", 0.2096, 0.5353, 0.5941], ["N", 0.624, 0.3211, 0.716], ["O", 0.0135, 0.8009, 0.5269], ["O", 0.5996, 0.115, 0.9895], ["Al", 0.093, 0.1025, 0.5859], ["Al", 0.4433, 0.6549, 0.6561], ["O", 0.0127, 0.6248, 0.6726], ["Al", 0.2005, 0.9294, 0.8355], ["O", 0.1811, 0.3935, 0.954], ["Al", 0.2363, 0.9013, 0.7438], ["Al", 0.8191, 0.1318, 0.6232], ["N", 0.8435, 0.1449, 0.6814], ["O", 0.4688, 0.4758, 0.4795]]}, "definitions": "The barrier for holes is the channel's valence edge less the insulator's, and that for electrons is the insulator's conduction edge less the channel's. By our own rule, the glass's valence edge passes over one filled level for every 20 anions, which in oxides usually puts it 0.2 to 0.7 eV under the highest, and with nitrogen can put it further. Its conduction edge passes over up to as many empty levels that are spread over fewer than ten atoms.", "notes_on_the_results": {"why_null": "On silicon, melts by this potential put the conduction edges of Al₂O₃, AlN and ZrO₂ 0.9 to 1.7 eV below those from internal photoemission. Si₃Ge wasn't compared, but its faces are mostly silicon, so its barriers are left null too where the cations are mostly Al or mostly Zr."}, "run_times": ["r²SCAN and HSE06 on the channel's crystal in our DFT code (8 atoms): 120 s on 16 vCPUs (Intel Xeon).", "melt, quench and vibrations of the glass with PET-MAD, 6 runs (124 atoms): 1,336 to 3,092 s each on 4 vCPUs (AMD EPYC, Intel Xeon).", "r²SCAN relaxation of the glass in our DFT code, 6 runs (124 atoms): 96 to 401 s each on 16 vCPUs (AMD EPYC, Intel Xeon).", "levels of the glass in our DFT code, once with HSE06 and twice with dielectric-dependent PBE0, 6 runs (124 atoms): 102 to 258 s each on 16 vCPUs (AMD EPYC, Intel Xeon).", "melt and quench of the insulator on the channel with PET-MAD, 10 runs (244 atoms): 1,155 to 2,596 s each on 16 vCPUs (AMD EPYC).", "r²SCAN relaxation of the stack in our DFT code, 10 runs (244 atoms): 117 to 360 s each on 16 vCPUs (AMD EPYC, Intel Xeon)."]}